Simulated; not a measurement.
{"formula": "PuBr3Cl", "space_group": "Imma", "property": "orbital make-up of the electronic states", "method": {"name": "r²SCAN+rVV10, with Löwdin's projections of the states", "program": "our DFT code", "known_error": "In our tests on 61 crystals, our DFT code and VASP agreed within 0.05 eV on a centre and 1 point on a share nine times in ten, but another choice of orbitals often changes a share by 10 to 60% of itself, and typically moves a centre by 0.1 eV, or by 0.3 for an early metal's d and 0.7 for a metal's p."}, "notes": ["Our DFT code projects the states on free atoms' orbitals, made orthogonal by Löwdin's method, and our own script averages over energy, so counts and shares are approximate.", "A shell's centre is the mean energy of the middle 80% of its filled states, over all its element's atoms, and its marks are the means around their 10% and 90% points. Its count includes its share of the bonds, so a formally empty shell has one too.", "Energies are from the valence-band top, and states are counted down to −12 eV, or −17 for Pu 6d, Br 4p and Cl 3p. A shell may have gaps between its marks, so its centre is a mean and needn't be a level. Weight in a distant band can pull a mark far out, and the centre too.", "In reality the 5f states of Pu are much changed by spin–orbit coupling and by correlation, which are left out, so their figures are only a rough guide.", "The shares of the highest filled and the lowest empty state are means over any states that are degenerate with them. Those within 0.3 eV can differ, since a flatter band nearby can outweigh that state.", "The rest of the states lies in shells that aren't named, such as most elements' outer s, or in no orbital, as between the atoms. Most metals' empty p shells aren't projected on, so their neighbours' counts and shares take in part of that weight.", "The d shell of Pu is wide enough to take in part of the neighbours' states, so its weight in the filled states can be too high.", "These states are calculated without spin–orbit coupling, which would split Br 4p.", "The remaining notes are on the crystal's structure and ground state.", "A partly filled 5f shell has several states in r²SCAN, and a calculation can end in one that is up to 0.1 eV per atom above the lowest, with another gap and another ranking of the magnetic orders.", "r²SCAN puts the filled 5f levels of plutonium too high and the empty ones too low, so the real gap may be much wider than r²SCAN's, as it was by 1.5 to 2 eV in our tests of three dioxides.", "With spin–orbit coupling a gap in r²SCAN+rVV10 is usually too narrow, so it needn't be nearer the real one than the gap without.", "r²SCAN+rVV10 can choose the wrong magnetic order, or give one to a crystal that really has none."], "caution": "The crystal's structure or ground state is in some doubt; see the notes after the results.", "structure": {"cell": {"a": 8.44, "b": 9.073, "c": 8.646}, "sites": [["Pu", "4c", 0.25, 0.25, 0.25], ["Br", "4e", 0, 0.25, 0.0324], ["Br", "8g", 0.25, 0.5427, 0.25], ["Cl", "4e", 0, 0.25, 0.4431]], "relaxed_in": "r²SCAN+rVV10", "starting_structure": "a calculated one from the Alexandria database"}, "values": {"filled_shells": {"Pu 6d": {"electrons_per_atom": 2.2, "centre_eV": null, "lower_mark_eV": null, "upper_mark_eV": -1.1}, "Pu 5f": {"electrons_per_atom": 5.0, "centre_eV": -1.09, "lower_mark_eV": -2.1, "upper_mark_eV": -0.2}, "Br 4p": {"electrons_per_atom": 5.2, "centre_eV": -1.45, "lower_mark_eV": -2.8, "upper_mark_eV": -0.4}, "Cl 3p": {"electrons_per_atom": 5.2, "centre_eV": -2.7, "lower_mark_eV": -3.7, "upper_mark_eV": -1.3}}, "shares_within_0.3_eV_of_the_valence_band_top_percent": {"Br 4p": 58, "Pu 5f": 39, "Cl 3p": 1, "the rest": 1}, "shares_within_0.3_eV_of_the_conduction_band_bottom_percent": {"Pu 5f": 77, "Br 4p": 19, "Cl 3p": 2, "Pu 6d": 1, "the rest": 1}, "shares_of_the_highest_filled_state_percent": {"Pu 5f": 58, "Br 4p": 40, "Cl 3p": 1, "the rest": 1}, "shares_of_the_lowest_empty_state_percent": {"Pu 5f": 88, "Br 4p": 9, "Cl 3p": 1, "the rest": 1}}, "ground_state": {"method": "r²SCAN+rVV10", "program": "our DFT code", "energy_above_hull_meV_per_atom": 46, "magnetic_order": "antiferromagnetic", "kind_of_order_is_decided_in_this_method": false}, "notes_on_the_results": {"notes": ["Part of Pu 6d lies far down, among the s bands, which pull its lower mark down to −14.1 eV, and can pull its centre too, which comes out at −4.65 eV, so neither is given as a value.", "The remaining notes are on the crystal's structure and ground state.", "The ground state's moments on plutonium are the spins alone, without the orbital moments that spin–orbit coupling brings. The real moments on plutonium, and their order, may be quite different, or they may vanish.", "The magnetic order is undecided, since the lowest states are too close to rank with confidence.", "The gap depends on the order: in r²SCAN+rVV10 and on the same k-points, another state, with a net moment of 4.0 μB per formula unit, has a gap that is 0.13 eV narrower."]}, "run_times": {"this_property": ["Our DFT code, r²SCAN+rVV10 single point with density of states (20 atoms, 75 k-points, 320-point k-mesh for the density of states, spin-polarised): 2.2 min on 16 vCPUs (Intel Xeon)."]}}